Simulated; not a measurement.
{"formula": "K2ZrSi3O9·H2O", "space_group": "P2_12_12_1", "property": "refractive index and optical absorption", "method": {"name": "r²SCAN by independent particles, moved to HSE06's gap, without excitons, local fields, phonons or spin–orbit coupling", "program": "dft", "known_error": "In our tests on 54 crystals with direct gaps over 1.2 eV, it missed the refractive index measured below the gap by 3% on average, while Abbe numbers were about a quarter too high, and absorption near the edge was often only half the measured."}, "notes": ["The onsets share the error of HSE06's gap. In our tests on 19 crystals other than halides to which it gave over 6 eV, HSE06 missed the measured gap, mostly an edge of absorption, by 0.65 eV on average, and was usually too narrow.", "The remaining notes are on the crystal's structure and ground state.", "The gap in r²SCAN is typically 20 to 30% too narrow, by our tests."], "structure": {"cell": {"a": 7.187, "b": 10.27, "c": 13.339}, "sites": [["K", "4a", 0.134, 0.2183, 0.3682], ["K", "4a", 0.2155, 0.072, 0.0778], ["Zr", "4a", 0.2387, 0.5507, 0.2922], ["H", "4a", 0.0394, 0.1545, 0.6193], ["H", "4a", 0.1709, 0.2683, 0.593], ["Si", "4a", -0.0006, 0.177, 0.8282], ["Si", "4a", 0.0875, 0.865, 0.3344], ["Si", "4a", 0.2275, 0.4693, 0.0498], ["O", "4a", 0.0066, 0.9463, 0.2409], ["O", "4a", 0.0131, 0.414, 0.0609], ["O", "4a", 0.0365, 0.3302, 0.8157], ["O", "4a", 0.0638, 0.7107, 0.3166], ["O", "4a", 0.097, 0.616, 0.7702], ["O", "4a", 0.1289, 0.1828, 0.5684], ["O", "4a", 0.1372, 0.656, 0.575], ["O", "4a", 0.1931, 0.0993, 0.8549], ["O", "4a", 0.226, 0.4824, 0.4387], ["O", "4a", 0.2459, 0.4196, 0.6347]], "relaxed_in": "r²SCAN", "starting_structure": "a calculated one from the Materials Project"}, "values": {"refractive_index_at_long_wavelengths": 1.59, "electronic_permittivity": 2.52, "refractive_index_at_589_nm": 1.6, "refractive_index_at_589_nm_by_polarisation": {"along a": 1.59, "along b": 1.61, "along c": 1.6}, "birefringence_at_long_wavelengths": 0.015, "birefringence_at_589_nm": 0.016, "abbe_number": 60, "onset_of_direct_absorption_at_1_per_μm_eV": 7.08, "onset_above_band_gap_eV": 0.27, "onset_of_direct_absorption_at_10_per_μm_eV": 7.2, "direct_absorption_at_589_nm_per_μm": 0, "efficiency_of_an_ideal_solar_cell_0.5_μm_thick_by_direct_absorption_percent": 0.0}, "measured": ["Measured: refractive index 1.596 (umbite, single crystal, at 589 nm, least principal value).", "Measured: refractive index 1.619 (umbite, single crystal, at 589 nm, greatest principal value)."], "ground_state": {"method": "r²SCAN", "program": "dft", "energy_above_hull_meV_per_atom": 0, "magnetic_order": "none"}, "notes_on_the_results": {"notes": ["Every transition is moved up by 1.08 eV, which makes the least direct gap 6.86 eV, as in HSE06. The band gap in HSE06 is 6.81 eV, and without phonons nothing is absorbed between the two.", "The transition across r²SCAN's least direct gap, at Γ, is forbidden or nearly so: its Kane energy 2|p|²/m is under 0.01 eV. The first transition at that point whose mean Kane energy is 1 eV or more lies 0.35 eV higher.", "The polarisations' onsets lie close together: their spread, from where one reaches 1 per μm to where all do, is 0.01 eV.", "Up to 14 eV, the mean ε₂, smoothed by 0.1 eV, has peaks of 2.3 at 7.6 eV and 2.5 at 11.6 eV."]}, "run_times": {"this_property": ["HSE06 single point with band energies (72 atoms, 8 k-points, bands at 5 k-points): 87 s on 32 vCPUs (AMD EPYC).", "r²SCAN single point with independent-particle optics (72 atoms, 24 k-points, 453 bands, k·p interpolation between the k-points): 2.0 min on 16 vCPUs (AMD EPYC).", "r²SCAN single point with independent-particle optics (72 atoms, 24 k-points, 1 k-point for the optics, 165 empty bands): 65 s on 16 vCPUs (AMD EPYC).", "Together these used 97 vCPU-minutes."]}}